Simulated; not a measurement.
{"formula": "La2PdZn3", "space_group": "Pmm2", "property": "relaxed structure and formation energy", "method": {"name": "r²SCAN", "program": "dft", "known_error": "On alloys and other crystals with few anions or none in our tests, it missed measured formation enthalpies by 0.05 eV per atom and volumes by 1.5% on average. Its competing phases and elements may have used any of our builds. Put on one zero, their energies agreed within 0.13 meV per atom in nine of ten, but about one magnetic run in fifty ended in another state."}, "notes": ["A learned potential took the relaxation's first steps, and DFT finished it. No distortion of lower symmetry was looked for, except any that an order of spins or orbitals brings, so the crystal may be unstable against one.", "The hull is built from a list of measured and predicted phases of these elements, in the same method. Most of those were relaxed by a learned potential and then loosely by DFT, which in a few left the potential's cell as it was.", "In our tests the cohesive energies of 22 transition metals missed by 0.4 eV per atom on average, and a compound carries its elements' errors in proportion.", "The states at the Fermi level are averaged over about 0.1 eV.", "A label such as La1 counts that element's sites, in the structure's order.", "The formation energy is relative to double hcp La, fcc Pd (ferromagnetic in r²SCAN, unlike the real metal; the moments lower that metal by about 10 meV per Pd atom) and hcp Zn.", "Our list of phases has no other structure of this formula, so none was compared."], "values": {"formation_energy_eV_per_atom": -0.541, "energy_above_hull_meV_per_atom": 20, "cohesive_energy_eV_per_atom": 3.27, "band_gap_eV": 0.0, "states_at_fermi_level_per_eV_per_atom": 0.7, "unenhanced_sommerfeld_coefficient_mJ_per_K2_per_mol_of_atoms": 1.65, "density_g_per_cm3": 7.07, "volume_Å3_per_atom": 22.73, "magnetic_order": "none", "dimensions_of_bonding": 3, "is_polar": true, "nearest_neighbours_Å": {"Zn–Zn": 2.56, "Pd–Zn": 2.65, "La–Pd": 3.18, "La–Zn": 3.18}, "neighbours": {"La1": "10 Zn (4 at 3.18, 2 at 3.28 and 4 at 3.30 Å), 2 Pd at 3.18 Å and 2 La at 3.86 Å", "La2": "4 Pd at 3.20 Å, 8 Zn (2 at 3.21, 2 at 3.30 and 4 at 3.31 Å) and 2 La at 3.86 Å", "Pd": "3 Zn at 2.65 Å and 6 La (2 at 3.18 and 4 at 3.20 Å)", "Zn1": "2 Zn at 2.56 Å, 1 Pd at 2.65 Å and 6 La (2 at 3.28 and 4 at 3.31 Å)", "Zn2": "1 Zn at 2.59 Å, 2 Pd at 2.65 Å and 6 La (4 at 3.18 and 2 at 3.21 Å)", "Zn3": "3 Zn (2 at 2.56 and 1 at 2.59 Å) and 6 La at 3.30 Å"}, "shortest_distances_of_other_pairs_Å": {"Pd–Pd": 3.86}, "lowest_mixture_of_other_formulas": [{"formula": "LaZn2", "space_group": "Imma", "share_of_atoms": 0.5, "formation_energy_eV_per_atom": -0.4, "structure_is_from": "the Materials Project"}, {"formula": "LaPdZn", "space_group": "Pnma", "share_of_atoms": 0.5, "formation_energy_eV_per_atom": -0.723, "structure_is_from": "the Materials Project"}], "energy_above_that_mixture_meV_per_atom": 20}, "structure": {"cell": {"a": 3.861, "b": 4.508, "c": 7.834}, "sites": [["La", "1a", 0, 0, 0], ["La", "1b", 0, 0.5, 0.4742], ["Pd", "1c", 0.5, 0, 0.323], ["Zn", "1c", 0.5, 0, 0.6613], ["Zn", "1d", 0.5, 0.5, 0.1462], ["Zn", "1d", 0.5, 0.5, 0.8159]], "relaxed_in": "r²SCAN", "before_relaxation": {"source": "a calculated one from the Alexandria database", "space_group": "Pmm2", "cell": {"a": 3.781, "b": 4.578, "c": 7.941}, "sites": [["La", "1a", 0, 0, 0], ["La", "1b", 0, 0.5, 0.4719], ["Pd", "1c", 0.5, 0, 0.3214], ["Zn", "1c", 0.5, 0, 0.6589], ["Zn", "1d", 0.5, 0.5, 0.146], ["Zn", "1d", 0.5, 0.5, 0.8151]]}}, "notes_on_the_results": {"notes": ["The relaxed crystal is itself among the listed phases, one from Alexandria.", "No lower state came from starting with parallel or opposed spins."]}, "run_times": {"relaxation_and_ground_state": ["The learned potential PET-MAD, first guess at the structure, which DFT may not use (6 atoms): 10 s on 4 vCPUs (Intel Xeon).", "r²SCAN single point, 12 runs: from 10 s (6 atoms, 256 k-points, light settings) to 57 s (12 atoms, 140 k-points, spin-polarised, light settings) on 4 vCPUs (AMD EPYC), summing to 5.4 min.", "r²SCAN relaxation (6 atoms, 280 k-points, 6 steps): 29 s on 4 vCPUs (AMD EPYC).", "r²SCAN relaxation (6 atoms, 700 k-points, 4 steps): 22 s on 16 vCPUs (AMD EPYC).", "r²SCAN single point with band energies (6 atoms, 320 k-points, bands at 258 k-points): 10 s on 16 vCPUs (AMD EPYC).", "Together these used 33 vCPU-minutes."]}}